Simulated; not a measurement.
{"formula": "HoPt3", "space_group": "Pm-3m", "property": "relaxed structure and ground state", "method": {"name": "revPBE", "program": "our DFT code", "in_general": "The crystal is relaxed with density functional theory in our DFT code, a plane-wave PAW code, using revPBE, a GGA functional, with spin. DFT starts from a learned potential's guess (PET-MAD or PET-OMat) where that lies near the starting structure, and from the starting structure too where the guess goes far. A few collinear magnetic orders are tried wherever a moment survives, and the relaxation keeps the starting symmetry unless such an order lowers it. All this is at 0 K, for perfectly ordered crystals, without zero-point energy, spin–orbit coupling, a Hubbard U or long-range dispersion forces.", "caveats": ["Holding 4f in the core can leave false steps in formation energy against La and Lu, which keep it in the valence. We haven't measured them in revPBE. A frozen 4f shell overstates the lanthanides' contraction. In our r²SCAN tests against measured cells, insulators' volumes were typically 2% too large with Pr or Nd and 1 to 2% too small with Dy to Tm, against 0.5% too large with Y, La or Lu.", "Our PAW files hold the 4f electrons of Ho in the core, as those of a trivalent ion, so its 4f moments and levels are left out unless a method treats that shell by name."]}, "notes": ["Ho is calculated as trivalent, with its 4f electrons held in the core, so their moment and levels are left out. Its PAW file is pslibrary's, regenerated by Quantum ESPRESSO 7.5's atomic code with an added f projector that was set by agreement with VASP.", "Holding 4f in the core can leave false steps in formation energy against La and Lu, which keep it in the valence. We haven't measured them in revPBE. A frozen 4f shell overstates the lanthanides' contraction. In our r²SCAN tests against measured cells, insulators' volumes were typically 2% too large with Pr or Nd and 1 to 2% too small with Dy to Tm, against 0.5% too large with Y, La or Lu."], "structure": {"cell": {"a": 4.13}, "sites": [["Ho", "1a", 0, 0, 0], ["Pt", "3c", 0, 0.5, 0.5]], "relaxed_in": "revPBE", "starting_structure": "a measured one from the Crystallography Open Database", "before_relaxation": {"space_group": "Pm-3m", "cell": {"a": 4.058}, "sites": [["Ho", "1a", 0, 0, 0], ["Pt", "3c", 0, 0.5, 0.5]]}}, "values": {"volume_Å3_per_atom": 17.61, "density_g_per_cm3": 17.68, "formation_energy_eV_per_atom": -1.014, "band_gap_eV": 0.0, "magnetic_order_without_4f_moments": "none"}, "measured": ["Measured at an unlisted temperature: a = 4.058 Å (Moriarty et al., Acta Crystallographica 19, 285, 1965; COD 2310228). The relaxed volume is 5.4% larger."], "notes_on_the_results": {"notes": ["Relaxed HoPt₃: space group Pm-3m, 4 atoms in the primitive cell, 17.61 Å³ per atom, 17.68 g/cm³", "Neighbours: Ho has 12 Pt at 2.92 Å [cuboctahedron]. Pt has 4 Ho at 2.92 Å and 8 Pt at 2.92 Å [cuboctahedron].", "Formation energy: −1.014 eV per atom, from hcp Ho (space group P6_3/mmc) and fcc Pt (space group Fm-3m).", "Magnetism: no moments. No lower state came from starting with parallel spins. Ho's 4f moment is left out, since its 4f electrons are held in the core.", "Band gap (revPBE): none, so it is a metal. The density of states at the Fermi level, averaged over about 0.1 eV, is 0.81 per eV per atom."]}, "run_times": {"this_calculation": ["Our DFT code, revPBE single point, 4 runs (4 atoms): from 3 s (500 k-points, spin-polarised, light settings) to 7 s (500 k-points, light settings) on 4 vCPUs (Intel Xeon), summing to 21 s.", "Our DFT code, revPBE relaxation, 2 runs (4 atoms): 15 s (9×9×9 k-mesh, 6 steps) and 58 s (3,456 k-points, 4 steps) on 4 vCPUs (Intel Xeon).", "Our DFT code, revPBE single point with band energies (4 atoms, 686 k-points, bands at 118 k-points): 5 s on 4 vCPUs (Intel Xeon).", "Together these used 6.6 vCPU-minutes."]}}